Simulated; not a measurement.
{"formula": "Zr3Cu2Al", "space_group": "P4/mmm", "property": "electric field gradients and quadrupole couplings", "method": {"name": "r²SCAN", "program": "dft", "known_error": "In our tests on 74 crystals, none a known magnet or with a U, 83 quadrupole couplings lay typically 10% from the measured ones, but small ones can be far off, and in four salts with nearly degenerate d orbitals Fe's Mössbauer splittings were mostly 1.6 to 3 times too large."}, "notes": ["The gradients are for atoms at rest. Vzz is the tensor's principal value of largest size. A coupling is the size of eQVzz/h, for the isotope's tabulated quadrupole moment Q (Stone, IAEA, INDC(NDS)-0833, 2021). A site's number counts its element's sites in the structure's order.", "The gradients are those of the magnetic state, whose order, uneven filling of the orbitals or slight distortion can give a site a gradient or an asymmetry that the structure's symmetry forbids. Where it makes a site's atoms differ, the largest is given. An NQR line leaves out the hyperfine field of that order, which would split it."], "caution": "Some of these results are doubtful; see the notes after them.", "values": {"sites": {"Zr1": {"Vzz_1e21_V_per_m2": 0.47, "asymmetry": 0.0, "isotope": "91Zr", "quadrupole_coupling_size_MHz": 2.0, "highest_NQR_line_MHz": 0.599}, "Zr2": {"Vzz_1e21_V_per_m2": null}, "Cu": {"Vzz_1e21_V_per_m2": -0.69, "asymmetry": 0.0, "Vzz_axis": "along c", "isotope": "63Cu", "quadrupole_coupling_size_MHz": 3.68, "highest_NQR_line_MHz": 1.84}, "Al": {"Vzz_1e21_V_per_m2": -2.44, "asymmetry": 0.0, "isotope": "27Al", "quadrupole_coupling_size_MHz": 8.65, "highest_NQR_line_MHz": 2.6}}}, "structure": {"cell": {"a": 3.158, "c": 10.782}, "sites": [["Zr", "1a", 0, 0, 0], ["Zr", "2g", 0, 0, 0.319], ["Cu", "2h", 0.5, 0.5, 0.1524], ["Al", "1d", 0.5, 0.5, 0.5]], "relaxed_in": "r²SCAN", "starting_structure": "a calculated one from the Alexandria database"}, "ground_state": {"method": "r²SCAN", "program": "dft", "energy_above_hull_meV_per_atom": 69, "magnetic_order": "antiferromagnetic", "kind_of_order_is_decided_in_this_method": false}, "notes_on_the_results": {"notes": ["In 10²¹ V/m², Vzz comes out as +0.23 (asymmetry 0.00) at Zr2. That isn't given as a value, since it changes much with the k-points.", "By Löwdin's projections, Cu's d orbitals hold 9.66 electrons, and dxy + dx²−y² − (dxz + dyz)/2 − dz² is −0.01, with z along the axis of Vzz. These counts move charge from anions to cations, so they compare only between sites with like neighbours, and to about 0.03 electron. A positive imbalance makes Vzz more positive, but uneven p orbitals, which aren't counted, often outweigh it.", "At Zr1 and Al, a coarser mesh of k-points may change the gradient by up to a quarter, or by 0.04 × 10²¹ V/m² where it is small.", "The remaining notes are on the crystal's structure and ground state.", "The magnetic order is undecided, since the lowest states are too close to rank with confidence. DFT often gives a metal weak moments that the real one lacks, so this one's may not be real."]}, "run_times": {"this_property": ["r²SCAN single point with electric field gradients, 2 runs (12 atoms, spin-polarised): 22 s (484 k-points) and 50 s (800 k-points) on 16 vCPUs (AMD EPYC).", "r²SCAN single point (12 atoms, 484 k-points, spin-polarised): 27 s on 16 vCPUs (AMD EPYC).", "Together these used 26 vCPU-minutes."]}}